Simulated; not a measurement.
{"formula": "HgCd2PuO6", "space_group": "P1", "property": "orbital make-up of the electronic states", "method": {"name": "r²SCAN+U (U = 1 eV on Pu), with Löwdin's projections of the states", "program": "dft", "known_error": "We haven't tested it with a U on an f shell, and without a U another choice of orbitals often changes a share by 10 to 60% of itself, and typically moves a centre by 0.1 eV, or by 0.3 for an early metal's d and 0.7 for a metal's p."}, "notes": ["The DFT code projects the states on free atoms' orbitals, made orthogonal by Löwdin's method, and our own script averages over energy, so counts and shares are approximate.", "A shell's centre is the mean energy of the middle 80% of its filled states, over all its element's atoms, and its marks are the means around their 10% and 90% points. Its count includes its share of the bonds, so a formally empty shell has one too.", "What a shell has below the lowest energy that is counted, as in the 2s bands of N, O and F, is left out, so its count can be short.", "In our tests against measurement (in arXiv:1505.05245 and arXiv:2007.11150), r²SCAN put the d states of Zn and Cd 1.6 to 3.2 eV too high.", "Energies are from the valence-band top, and states are counted down to −12 eV, or −17 for Hg 5d and Cd 4d. A shell may have gaps between its marks, so its centre is a mean and needn't be a level. Weight in a distant band can pull a mark far out, and the centre too.", "The U lowers the filled states of the shell that it acts on and raises the empty ones, so these figures depend on its size.", "In reality the 5f states of Pu are much changed by spin–orbit coupling and by correlation, which are left out, so their figures are only a rough guide.", "The shares of the highest filled and the lowest empty state are means over any states that are degenerate with them. Those within 0.3 eV can differ, since a flatter band nearby can outweigh that state.", "The rest of the states lies in shells that aren't named, such as most elements' outer s, or in no orbital, as between the atoms. Most metals' empty p shells aren't projected on, so their neighbours' counts and shares take in part of that weight.", "The d shell of Pu is wide enough to take in part of the neighbours' states, so its weight in the filled states can be too high.", "These states are calculated without spin–orbit coupling, which would split Hg 5d.", "The remaining notes are on the crystal's structure and ground state.", "r²SCAN+U can choose the wrong magnetic order, or give one to a crystal that really has none."], "caution": "The crystal's structure or ground state is in some doubt; see the notes after the results.", "values": {"filled_shells": {"Hg 5d": {"electrons_per_atom": 9.8, "centre_eV": -5.67, "lower_mark_eV": -6.7, "upper_mark_eV": -3.1}, "Cd 4d": {"electrons_per_atom": 9.9, "centre_eV": -7.21, "lower_mark_eV": -7.5, "upper_mark_eV": -5.7}, "Pu 6d": {"electrons_per_atom": 1.7, "centre_eV": -3.97, "lower_mark_eV": -6.5, "upper_mark_eV": -2.3}, "Pu 5f": {"electrons_per_atom": 4.7, "centre_eV": -2.11, "lower_mark_eV": -3.8, "upper_mark_eV": -0.7}, "O 2p": {"electrons_per_atom": 4.8, "centre_eV": -2.71, "lower_mark_eV": -5.6, "upper_mark_eV": -1.0}}, "shares_within_0.3_eV_of_the_valence_band_top_percent": {"O 2p": 49, "Pu 5f": 42, "Hg 5d": 2, "Cd 4d": 1, "the rest": 6}, "shares_within_0.3_eV_of_the_conduction_band_bottom_percent": {"Pu 5f": 76, "O 2p": 18, "the rest": 5}, "shares_of_the_highest_filled_state_percent": {"O 2p": 52, "Pu 5f": 38, "Hg 5d": 3, "Cd 4d": 1, "the rest": 5}, "shares_of_the_lowest_empty_state_percent": {"Pu 5f": 82, "O 2p": 12, "the rest": 6}, "other_spins_edge_below_the_valence_band_top_eV": 0.51, "other_spins_edge_above_the_conduction_band_bottom_eV": 0.53, "top_and_bottom_have_opposite_spins": false}, "structure": {"cell": {"a": 5.553, "b": 5.863, "c": 5.958, "alpha": 94.59, "beta": 114.5, "gamma": 116.81}, "sites": [["Hg", "1a", 0, 0, 0], ["Cd", "1a", 0.3783, 0.1699, 0.6239], ["Cd", "1a", 0.4502, 0.7268, 0.152], ["Pu", "1a", 0.0027, 0.4982, 0.5164], ["O", "1a", 0.1827, 0.8852, 0.813], ["O", "1a", 0.1786, 0.7373, 0.3294], ["O", "1a", 0.4206, 0.5603, 0.762], ["O", "1a", 0.5906, 0.4434, 0.3033], ["O", "1a", 0.8582, 0.2956, 0.7337], ["O", "1a", 0.9028, 0.1039, 0.278]], "relaxed_in": "r²SCAN+U (U = 1 eV on Pu)", "starting_structure": "a calculated one from the Alexandria database"}, "ground_state": {"method": "r²SCAN+U", "program": "dft", "energy_above_hull_meV_per_atom": 105, "magnetic_order": "ferromagnetic"}, "notes_on_the_results": {"notes": ["The remaining notes are on the crystal's structure and ground state.", "The ground state's moments on plutonium are the spins alone, without the orbital moments that spin–orbit coupling brings. The real moments on plutonium, and their order, may be quite different, or they may vanish.", "The electrons with a U may settle in several states, and this is the lowest that a search found in this cell."]}, "run_times": {"this_property": ["r²SCAN+U single point with density of states (10 atoms, 150 k-points, 1,573-point k-mesh for the density of states, spin-polarised): 3.1 min on 16 vCPUs (Intel Xeon)."]}}